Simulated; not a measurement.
{"formula": "MnPd7P2", "space_group": "I4/mmm", "property": "optical response and colour of a metal", "method": {"name": "r²SCAN", "program": "dft", "known_error": "In our tests on 21 metals, its reflectance near 633 nm missed the measured one by 4 percentage points in the median, but by 19 to 28 in copper, TiN and AuAl₂, and in an earlier test by 38 in VN."}, "notes": ["The spectrum is that of independent particles, without local fields or spin–orbit coupling. The free electrons' damping isn't calculated, but taken as 0.1 eV. The transitions between bands are smeared by 0.1 eV, and their lifetimes, which would smooth peaks and dips, are left out.", "A reflectance is a flat surface's at normal incidence, and the colour is that of its mirror reflection in daylight. They and ε are means over polarisations. The film is free-standing and has that mean ε, and the sunlight is AM1.5G. The sphere is far smaller than the wavelength, and a value for a range is a mean over photon energy.", "These are the figures of the magnetic order that is given, and can change much with that order. The plasma energy and colour can be far off if the moments are false.", "The lowest plasmon is taken as the first energy at which ε₁ rises through zero with an ε₂ under 2, or under 5 if that zero is sharp.", "The remaining notes are on the crystal's structure and ground state.", "r²SCAN can give a metal moments that are too large, or that the real one lacks, and can choose the wrong order."], "structure": {"cell": {"a": 3.94, "c": 19.409}, "sites": [["Mn", "2a", 0, 0, 0], ["Pd", "2b", 0, 0, 0.5], ["Pd", "4d", 0, 0.5, 0.25], ["Pd", "8g", 0, 0.5, 0.1035], ["P", "4e", 0, 0, 0.3292]], "relaxed_in": "r²SCAN", "starting_structure": "a calculated one from the Alexandria database"}, "values": {"unscreened_plasma_energy_of_free_electrons_eV": 4.57, "polarisation_of_plasmon_and_onset": "none, as they are those of the mean ε", "lowest_plasmon_eV": null, "interband_onset_eV": null, "reflectance_percent": {"450 nm": 52, "550 nm": 55, "633 nm": 57, "650 nm": 57}, "permittivity_at_633_nm": {"ε1": -2.0, "ε2": 21}, "interband_ε2": {"0.5 eV": 49, "0.75 eV": 29, "1 eV": 26, "1.25 eV": 26, "1.5 eV": 23, "2 eV": 20, "3 eV": 12, "5 eV": 6.5}, "plasmonic_quality_−ε1/ε2_at_633_nm": 0.1, "colour_CIELAB": {"L*": 79, "a*": 1, "b*": 3, "C*": 4}, "sunlight_absorbed_by_an_opaque_piece_percent": 42, "daylight_through_a_10_nm_film_percent": 25, "width_of_hyperbolic_range_eV": 0.0, "absorption_of_a_small_sphere_in_water_um2_per_um3": {"400 to 700 nm": 17, "700 to 1350 nm": 5.7}, "mean_interband_ε2_from_800_to_2500_nm": 29}, "ground_state": {"method": "r²SCAN", "program": "dft", "energy_above_hull_meV_per_atom": 16, "magnetic_order": "ferromagnetic"}, "notes_on_the_results": {"notes": ["The free electrons' plasma energy is 4.57 eV (4.5 across c and 4.7 along c). The mean ε₁ first rises through zero at 1.61 eV, but with an ε₂ of 23 that is too damped to count as a plasmon. The mean ε has no plasmon up to 24 eV.", "The mean ε₂ of the transitions between bands is already over 1 at 0.3 eV, the lowest energy that is looked at, so no onset is given.", "At 633 nm, by axis, ε is −3.8 + 20i across c and 1.6 + 24i along c. Depending on the polarisation, it reflects 57% across c and 55% along c, a contrast of 2 points.", "The absorption of a small sphere of it in water has no strong, clear peak between 0.5 and 5 eV, but rises to 75 μm² per μm³ by 5 eV. The sphere's plasmon needs ε₁ near −3.5 and a small ε₂.", "From 1.47 eV to 2.09 eV, ε₁ is negative for one polarisation and positive for another, and that is the widest of several such stretches. But to count as hyperbolic it has to be larger in size than ε₂ in both, and no such range is 0.05 eV wide. Within that stretch it comes nearest at 1.83 eV, where ε is −3.1 + 22i across c and 3.6 + 25i along c."]}, "run_times": {"this_property": ["r²SCAN single point with independent-particle optics (10 atoms, 784 k-points, 392-point k-mesh for the optics, 167 bands, k·p interpolation between the k-points, spin-polarised): 64 s on 16 vCPUs (AMD EPYC)."]}}